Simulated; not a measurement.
{"formula": "TiPtGa2", "space_group": "Cmcm", "property": "optical response and colour of a metal", "method": {"name": "r²SCAN", "program": "dft", "known_error": "In our tests on 21 metals, its reflectance near 633 nm missed the measured one by 4 percentage points in the median, but by 19 to 28 in copper, TiN and AuAl₂, and in an earlier test by 38 in VN."}, "notes": ["The spectrum is that of independent particles, without local fields or spin–orbit coupling. The free electrons' damping isn't calculated, but taken as 0.1 eV. The transitions between bands are smeared by 0.1 eV, and their lifetimes, which would smooth peaks and dips, are left out.", "A reflectance is a flat surface's at normal incidence, and the colour is that of its mirror reflection in daylight. They and ε are means over polarisations. The film is free-standing and has that mean ε, and the sunlight is AM1.5G. The sphere is far smaller than the wavelength, and a value for a range is a mean over photon energy.", "These are the figures of the magnetic order that is given, and can change much with that order. The plasma energy and colour can be far off if the moments are false.", "The lowest plasmon is taken as the first energy at which ε₁ rises through zero with an ε₂ under 2, or under 5 if that zero is sharp. The strongest peak of energy loss can lie far higher. Over 8 eV ε₁ often grazes zero, so the plasmon can be many eV wide, and another zero could have counted. Its energy hasn't been tested against measurement."], "caution": "The crystal's structure or ground state is in some doubt; see the notes after the results.", "structure": {"cell": {"a": 4.121, "b": 9.682, "c": 6.356}, "sites": [["Ti", "4c", 0, 0.0816, 0.25], ["Pt", "4c", 0, 0.8005, 0.25], ["Ga", "8f", 0, 0.3744, 0.0413]], "relaxed_in": "r²SCAN", "starting_structure": "a calculated one from the Alexandria database"}, "values": {"unscreened_plasma_energy_of_free_electrons_eV": 3.85, "least_unscreened_plasma_energy_over_polarisations_eV": 3.13, "polarisation_of_plasmon_and_onset": "along a", "lowest_plasmon_eV": 15.53, "interband_onset_eV": null, "reflectance_percent": {"450 nm": 50, "550 nm": 53, "633 nm": 52, "650 nm": 52}, "permittivity_at_633_nm": {"ε1": 6.4, "ε2": 23}, "interband_ε2": {"0.5 eV": 24, "0.75 eV": 21, "1 eV": 24, "1.25 eV": 26, "1.5 eV": 28, "2 eV": 23, "3 eV": 18, "5 eV": 9.2}, "colour_CIELAB": {"L*": 78, "a*": -1, "b*": 2, "C*": 2}, "sunlight_absorbed_by_an_opaque_piece_percent": 46, "daylight_through_a_10_nm_film_percent": 19, "width_of_hyperbolic_range_eV": 0.0, "absorption_of_a_small_sphere_in_water_um2_per_um3": {"400 to 700 nm": 12, "700 to 1350 nm": 4.4}, "mean_interband_ε2_from_800_to_2500_nm": 24}, "ground_state": {"method": "r²SCAN", "program": "dft", "energy_above_hull_meV_per_atom": 68, "magnetic_order": "ferromagnetic", "kind_of_order_is_decided_in_this_method": false}, "notes_on_the_results": {"notes": ["The free electrons' plasma energy is 3.85 eV (4.3 along a, 4.0 along b and 3.1 along c). The plasmon is given for light polarised along a, where the crystal conducts best. That polarisation's ε₁ first rises through zero at 0.84 eV, but with an ε₂ of 28 that is too damped to count as a plasmon. The lowest zero that is sharp, or has little loss, is the plasmon at 15.53 eV.", "Up to 8 eV, the mean ε₂ of the transitions between bands has a local peak of 28 at 1.4 eV. For light polarised along a, the ε₂ of the transitions between bands is already over 1 at 0.3 eV, the lowest energy that is looked at, so no onset is given. A clear window, in which it stays under 1 just above the plasmon, is looked for only where the plasmon lies under 5 eV.", "At 633 nm, depending on the polarisation, it reflects 48% along a, 53% along b and 55% along c, a contrast of 7 points.", "The absorption of a small sphere of it in water has no strong, clear peak between 0.5 and 5 eV, but rises to 56 μm² per μm³ by 5 eV. The sphere's plasmon needs ε₁ near −3.5 and a small ε₂.", "From 2.49 eV to 5.21 eV, ε₁ is negative for one polarisation and positive for another, and that is the widest of several such stretches. But to count as hyperbolic it has to be larger in size than ε₂ in both, and no such range is 0.05 eV wide. Within that stretch it comes nearest at 3.76 eV, where ε is −4.0 + 17i along a, 2.7 + 12i along b and −4.2 + 12i along c.", "The remaining notes are on the crystal's structure and ground state.", "The magnetic order is undecided, since the lowest states are too close to rank with confidence. DFT often gives a metal weak moments that the real one lacks, so this one's may not be real."]}, "run_times": {"this_property": ["r²SCAN single point with independent-particle optics (8 atoms, 768 k-points, 192-point k-mesh for the optics, 117 bands, k·p interpolation between the k-points, spin-polarised): 55 s on 16 vCPUs (Intel Xeon)."]}}